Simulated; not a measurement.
{"formula": "Mn2Ni2GeSi", "space_group": "Pmc2_1", "property": "relaxed structure and formation energy", "method": {"name": "r²SCAN", "program": "dft", "known_error": "On magnetic metals in our tests, it missed measured formation enthalpies by 0.08 eV per atom and volumes by 2% on average. Its competing phases and elements may have used any of our builds. Put on one zero, their energies agreed within 0.13 meV per atom in nine of ten, but about one magnetic run in fifty ended in another state."}, "notes": ["A learned potential took the relaxation's first steps, and DFT finished it. No distortion of lower symmetry was looked for, except any that an order of spins or orbitals brings, so the crystal may be unstable against one.", "The hull is built from a list of measured and predicted phases of these elements, in the same method. Most of those were relaxed by a learned potential and then loosely by DFT, which in a few left the potential's cell as it was.", "In our tests the cohesive energies of 22 transition metals missed by 0.4 eV per atom on average, and a compound carries its elements' errors in proportion.", "The states at the Fermi level are averaged over about 0.1 eV.", "A label such as Mn1 counts that element's sites, in the structure's order.", "Our list of phases has no other structure of this formula, so none was compared.", "The relaxed crystal is itself among the listed phases, one from the Materials Project.", "r²SCAN can give a metal moments that are too large, or that the real one lacks, and can choose the wrong order.", "r²SCAN's large moments on Mn made several metals' volumes over 5% too large in our tests."], "structure": {"cell": {"a": 3.588, "b": 6.96, "c": 6.031}, "sites": [["Mn", "2a", 0, 0.074, 0], ["Mn", "2b", 0.5, 0.4194, 0.0607], ["Ni", "2a", 0, 0.3022, 0.3809], ["Ni", "2b", 0.5, 0.182, 0.6631], ["Ge", "2a", 0, 0.378, 0.7661], ["Si", "2b", 0.5, 0.1207, 0.2892]], "relaxed_in": "r²SCAN", "before_relaxation": {"source": "a calculated one from the Materials Project", "space_group": "Pmc2_1", "cell": {"a": 3.609, "b": 6.997, "c": 5.923}, "sites": [["Mn", "2a", 0, 0.0726, 0], ["Mn", "2b", 0.5, 0.421, 0.0635], ["Ni", "2a", 0, 0.3012, 0.3803], ["Ni", "2b", 0.5, 0.1821, 0.6675], ["Ge", "2a", 0, 0.3781, 0.7723], ["Si", "2b", 0.5, 0.1218, 0.2858]]}}, "values": {"formation_energy_eV_per_atom": -0.421, "energy_above_hull_meV_per_atom": 10, "cohesive_energy_eV_per_atom": 4.47, "band_gap_eV": 0.0, "states_at_fermi_level_per_eV_per_atom": 0.33, "unenhanced_sommerfeld_coefficient_mJ_per_K2_per_mol_of_atoms": 0.78, "density_g_per_cm3": 7.23, "volume_Å3_per_atom": 12.55, "magnetic_order": "ferromagnetic", "kind_of_order_is_decided_in_this_method": true, "net_moment_μB_per_formula_unit": 6.32, "dimensions_of_bonding": 3, "is_polar": true, "nearest_neighbours_Å": {"Ni–Si": 2.24, "Ni–Ge": 2.33, "Mn–Si": 2.49}, "neighbours": {"Mn1": "4 Si (2 at 2.52 and 2 at 2.58 Å), 1 Ge at 2.54 Å, 6 Ni at 2.71 to 2.81 Å and 2 Mn at 3.02 Å", "Mn2": "1 Si at 2.49 Å, 4 Ge (2 at 2.54 and 2 at 2.60 Å), 6 Ni at 2.76 to 2.91 Å and 2 Mn at 3.02 Å", "Ni1": "2 Si at 2.26 Å, 2 Ge at 2.33 and 2.38 Å, 2 Ni at 2.61 Å and 6 Mn at 2.72 to 2.85 Å [distorted cuboctahedron]", "Ni2": "2 Si at 2.24 and 2.29 Å, 2 Ge at 2.34 Å, 2 Ni at 2.61 Å and 6 Mn at 2.71 to 2.91 Å [distorted cuboctahedron]", "Ge": "4 Ni (1 at 2.33, 2 at 2.34 and 1 at 2.38 Å) and 5 Mn (3 at 2.54 and 2 at 2.60 Å)", "Si": "4 Ni (1 at 2.24, 2 at 2.26 and 1 at 2.29 Å) and 5 Mn (1 at 2.49, 2 at 2.52 and 2 at 2.58 Å)"}, "shortest_distances_of_other_pairs_Å": {"Si–Si": 3.45, "Ge–Ge": 3.46, "Ge–Si": 3.83}, "lowest_mixture_of_other_formulas": [{"formula": "MnNiGe", "space_group": "P-62m", "share_of_atoms": 0.5, "formation_energy_eV_per_atom": -0.334, "structure_is_from": "our own calculations"}, {"formula": "MnNiSi", "space_group": "Pnma", "share_of_atoms": 0.5, "formation_energy_eV_per_atom": -0.529, "structure_is_from": "the Materials Project"}], "energy_above_that_mixture_meV_per_atom": 10}, "notes_on_the_results": {"notes": ["The formation energy is relative to antiferromagnetic δ-Mn (lower in r²SCAN than its usual form), ferromagnetic fcc Ni, diamond Ge and diamond Si."]}, "run_times": {"relaxation_and_ground_state": ["r²SCAN single point, 17 runs (spin-polarised): from 15 s (12 atoms, 60 k-points) to 5.3 min (24 atoms, 160 k-points, light settings) on 4 vCPUs, summing to 36 min.", "r²SCAN single point, 4 runs (spin-polarised): from 13 s (12 atoms, 320 k-points, light settings) to 56 s (24 atoms, 160 k-points, light settings) on 16 vCPUs, summing to 2.5 min.", "r²SCAN single point, 3 runs (24 atoms, 160 k-points, spin-polarised, light settings): 4 s each on one H100 GPU, summing to 13 s.", "r²SCAN relaxation, 3 runs (spin-polarised, 6 steps): from 5 s (12 atoms, 270 k-points) to 7 s (24 atoms, 128 k-points) on one H100 GPU, summing to 18 s.", "r²SCAN single point with band energies (12 atoms, 588 k-points, bands at 256 k-points, spin-polarised): 4.4 min on 4 vCPUs (Intel Xeon).", "Together these used 3.3 vCPU-hours and 30 s of an H100."]}}